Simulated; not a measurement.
{"formula": "W2MoTe6", "space_group": "P3m1", "property": "refractive index and optical absorption", "method": {"name": "r²SCAN with spin–orbit coupling, by independent particles, with the shift that would give HSE06's gap without the coupling, and without excitons, local fields or phonons", "program": "dft", "known_error": "In our tests it missed 15 measured gaps of compounds of Tl, Pb or Bi by 0.4 eV on average, mostly too low, and eight refractive indices were 4% too high."}, "notes": ["Each transition is smeared by 0.1 eV, which limits how well an onset is placed.", "Local fields would lower the index and the absorption most for light polarised perpendicular to its layers. In our tests on four layered semiconductors, that index less the one within the layers was 0.2 to 0.6 too high, so a large birefringence may be half the real one, and a small one many times too small or of the wrong sign.", "The onsets share the error of HSE06's gap. In our tests on 150 semiconductors to which it gave 1 to 4 eV, HSE06 missed the measured gap by 0.3 eV on average, and was up to about 1 eV too narrow in ionic ones.", "The remaining notes are on the crystal's structure and ground state.", "Without spin–orbit coupling, a narrow gap in r²SCAN+rVV10 of a compound of Sb, Te, Hg or Tl can be too wide as well as too narrow.", "With spin–orbit coupling a gap in r²SCAN+rVV10 is usually too narrow, so it needn't be nearer the real one than the gap without."], "structure": {"cell": {"a": 3.538, "c": 22.046}, "sites": [["W", "1a", 0, 0, 0], ["W", "1b", "1/3", "2/3", 0.3224], ["Mo", "1a", 0, 0, 0.6445], ["Te", "1a", 0, 0, 0.2408], ["Te", "1a", 0, 0, 0.404], ["Te", "1b", "1/3", "2/3", 0.0816], ["Te", "1b", "1/3", "2/3", 0.563], ["Te", "1b", "1/3", "2/3", 0.7259], ["Te", "1b", "1/3", "2/3", 0.9184]], "relaxed_in": "r²SCAN+rVV10", "starting_structure": "a calculated one from the Alexandria database"}, "values": {"refractive_index_at_long_wavelengths": 3.74, "electronic_permittivity": 14.0, "refractive_index_at_589_nm": 4.38, "refractive_index_at_589_nm_by_polarisation": {"across c": 4.72, "along c": 3.71}, "birefringence_at_long_wavelengths": 0.844, "birefringence_at_589_nm": 1.005, "abbe_number": null, "onset_of_direct_absorption_at_1_per_μm_eV": 1.18, "onset_above_band_gap_eV": 0.16, "onset_of_direct_absorption_at_10_per_μm_eV": 1.7, "direct_absorption_at_589_nm_per_μm": 27, "efficiency_of_an_ideal_solar_cell_0.5_μm_thick_by_direct_absorption_percent": 27.7}, "ground_state": {"method": "r²SCAN+rVV10", "program": "dft", "energy_above_hull_meV_per_atom": 32, "magnetic_order": "none"}, "notes_on_the_results": {"notes": ["Every transition is moved up by 0.30 eV, which without the coupling would make the least direct gap 1.26 eV, as in HSE06. The coupling narrows r²SCAN's least direct gap by 0.23 eV, to 0.72 eV, which the shift makes 1.03 eV. It narrows r²SCAN's band gap by 0.23 eV, and the same change turns the 1.25 eV in HSE06 into 1.01 eV.", "Some polarisation reaches 1 per μm at 1.16 eV, and at 1.71 eV all of them do, a spread of 0.56 eV. By axis, it is first reached at 1.16 eV across c and 1.71 eV along c.", "Up to 8 eV, the mean ε₂, smoothed by 0.1 eV, has peaks of 14 at 3.2 eV and 15 at 4.6 eV.", "Light of 589 nm lies above the direct gap, so the index there is the real part of a complex one, which we haven't tested and which can change fast with the wavelength. The mean index doesn't rise from 656 nm to 486, where it is 4.47 and 4.05, so it has no Abbe number.", "Sunlight (AM1.5G) offers 47.4 mA/cm² above the band gap of 1.01 eV, of which a film 500 nm thick on a mirror, with no reflection at its front, absorbs 41.8. With only the radiative loss of a perfect absorber with that gap, a film's efficiency would be 27.7%.", "Without the coupling, by the same functional and shift, absorption would reach 1 per μm at 1.37 eV, which is 0.12 eV above its band gap of 1.25 eV; the spread between polarisations would be 0.57 eV; at 589 nm the absorption would be 25 per μm and the index 4.54; a film's efficiency would be 30.2%."]}, "run_times": {"this_property": ["r²SCAN single point, 2 runs (9 atoms): 8 s (49 k-points) and 16 s (225 k-points) on 4 vCPUs (AMD EPYC).", "r²SCAN single point with band energies, 2 runs (9 atoms, 144 k-points): 13 s (bands at 6 k-points) and 35 s (bands at 61 k-points) on 4 vCPUs (AMD EPYC).", "HSE06 single point with band energies (9 atoms, 144 k-points, bands at 5 k-points): 70 s on 16 vCPUs (AMD EPYC).", "HSE06 single point (9 atoms, 144 k-points): 32 s on 16 vCPUs (AMD EPYC).", "r²SCAN+SOC single point with band energies (9 atoms, 144 k-points, with a search for the band edges over many further k-points): 36 s on 16 vCPUs (AMD EPYC).", "r²SCAN+SOC single point with independent-particle optics (9 atoms, 200 k-points, 5,400-point k-mesh for the optics, 118 empty bands): 25 min on 32 vCPUs (AMD EPYC).", "r²SCAN single point with independent-particle optics (9 atoms, 200 k-points, 5,400-point k-mesh for the optics, 59 empty bands): 4.4 min on 16 vCPUs (AMD EPYC).", "r²SCAN single point with independent-particle optics (9 atoms, 200 k-points, 59 empty bands, k·p interpolation between the k-points): 17 min on 4 vCPUs (AMD EPYC).", "Together these used 17 vCPU-hours."]}}